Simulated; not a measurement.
{"formula": "Dy2RhSi3", "space_group": "P6_3/mmc", "property": "Bader charges", "method": {"name": "r²SCAN, with Bader's analysis of the density", "program": "our DFT code", "known_error": "In our tests on ten compounds of lanthanides with 4f in the core, our DFT code's charge on the lanthanide was 0.03 to 0.08 e higher than VASP's, and no other element's differed by more."}, "notes": ["Sites are numbered by element in the order of the structure's list, and are given only where an element's atoms differ by 0.05 e or more.", "A Bader charge is not an oxidation state: in a salt it's usually smaller, and in an alloy it also counts how the atoms share the space.", "Our own script averages the atoms' charges, and gives any maximum of the density on a bond between two like atoms of a non-metal or metalloid to those atoms.", "Electrons between the atoms, as in an electride, count as an atom's unless the density has a maximum there.", "The remaining notes are on the crystal's structure and ground state.", "Dy is calculated as trivalent, with its 4f electrons held in the core, so their moment and levels are left out. Its PAW file is pslibrary's, regenerated with an added f projector that was set by agreement with VASP."], "values": {"mean_charges_e": {"Dy": 1.62, "Rh": -1.45, "Si": -0.6}, "charges_of_unlike_sites_e": {"Dy1": 1.53, "Dy2": 1.65}, "mean_basin_volumes_Å3": {"Dy": 16.2, "Rh": 22.7, "Si": 19.4}}, "structure": {"cell": {"a": 8.13, "c": 7.905}, "sites": [["Dy", "2b", 0, 0, 0.25], ["Dy", "6h", 0.4925, 0.985, 0.25], ["Rh", "4f", "1/3", "2/3", 0.53], ["Si", "12k", 0.1671, 0.3342, 0.5]], "relaxed_in": "r²SCAN", "starting_structure": "a calculated one from the Materials Project"}, "ground_state": {"method": "r²SCAN", "program": "our DFT code", "energy_above_hull_meV_per_atom": 0, "magnetic_order_without_4f_moments": "none"}, "run_times": {"this_property": ["Our DFT code, r²SCAN single point with Bader charges (24 atoms, 252 k-points): 21 s on 16 vCPUs (AMD EPYC)."]}}